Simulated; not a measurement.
{"formula": "Cu2As2O7", "space_group": "C2/m", "property": "lattice thermal conductivity", "of": {"temperature_K": 300}, "method": {"name": "harmonic phonons by finite displacements in r²SCAN", "program": "Our DFT code for the forces and phonopy 4.13 for the interpolation, with our own scripts for the force constants and sums", "known_error": "In our tests of r²SCAN, 11 of 136 crystals with a measured structure had an imaginary mode, and in 7 crystals whose lowest mode was at 20i to 73i cm⁻¹, VASP's lay within 9 cm⁻¹ of it."}, "notes": ["Wavevectors q are in the reciprocal axes of the conventional cell.", "The remaining notes are on the crystal's structure and ground state.", "A real form can lie above another if it is made at high pressure or temperature. DFT can also misrank two forms, as r²SCAN puts rutile above anatase, and hcp Co above bcc.", "r²SCAN can choose the wrong magnetic order, or give one to a crystal that really has none."], "caution": "Some of these results are doubtful; see the notes after them.", "structure": {"cell": {"a": 7.231, "b": 8.247, "c": 4.89, "beta": 111.35}, "sites": [["Cu", "4g", 0, 0.3136, 0], ["As", "4i", 0.2061, 0, 0.4049], ["O", "2c", 0, 0, 0.5], ["O", "4i", 0.3982, 0, 0.7334], ["O", "8j", 0.2072, 0.1676, 0.2158]], "relaxed_in": "r²SCAN", "starting_structure": "a measured one from the Crystallography Open Database"}, "values": {"conductivity_W_per_m_K": null}, "ground_state": {"method": "r²SCAN", "program": "our DFT code", "energy_above_hull_meV_per_atom": 12, "magnetic_order": "antiferromagnetic"}, "notes_on_the_results": {"notes": ["No conductivity was calculated, since the Boltzmann equation needs every phonon to be real.", "There are imaginary modes at 6 of the 6 wavevectors that were calculated. The lowest calculated mode is 90i cm⁻¹ at q = (0, 0, 1/2). It has 75% of its kinetic energy on O and 23% on Cu. O moves furthest. So the crystal would distort at 0 K, unless zero-point motion prevents it. Heat can make such a structure stable, which harmonic phonons can't show.", "The remaining notes are on the crystal's structure and ground state.", "Another structure of this formula, a measured one (COD 4505377) in space group C2/c, lies 10 meV per atom below the crystal.", "Without a U, the gap in r²SCAN of a compound with moments on an open d shell can be several times too narrow."]}, "run_times": {"this_property": ["Our DFT code, r²SCAN single point, 90 runs (spin-polarised): from 19 s (22 atoms, 96 k-points) to 75 s (44 atoms, 48 k-points) on 16 vCPUs (AMD EPYC), summing to 59 min.", "Our DFT code, PBEsol+U single point, 4 runs (22 atoms, spin-polarised): from 9 s (20 k-points, light settings) to 20 s (40 k-points) on 4 vCPUs (AMD EPYC), summing to 59 s.", "Our DFT code, PBEsol+U single point (22 atoms, 144 k-points, spin-polarised): 16 s on 16 vCPUs (AMD EPYC).", "Our DFT code, PBEsol+U search for the lowest filling of the orbitals, 2 runs (22 atoms, 12 k-points, spin-polarised, light settings): 7 to 14 s each on 4 vCPUs (AMD EPYC).", "Our DFT code, PBEsol+U relaxation (22 atoms, 40 k-points, spin-polarised, 7 steps): 14 s on 16 vCPUs (AMD EPYC).", "Our DFT code, PBEsol+U single point with band energies, 3 runs (22 atoms, 144 k-points, spin-polarised): from 15 s (bands at 20 k-points) to 26 s (bands at 86 k-points) on 16 vCPUs (AMD EPYC), summing to 63 s.", "Our DFT code, PBEsol+U DFPT permittivity and Born charges with their ground state (22 atoms, 60 k-points, 96-point k-mesh for the field's response in a reduced basis, spin-polarised): 9.1 min on 16 vCPUs (Intel Xeon).", "phonopy, phonon spectrum and thermal properties from given force constants (11 atoms): 3 s on 4 vCPUs (AMD EPYC).", "phonopy, phonon density of states from given force constants (11 atoms): 2 s on 4 vCPUs (AMD EPYC).", "Together these used 19 vCPU-hours."]}}